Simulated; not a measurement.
{"formula": "CaSnO3", "space_group": "Pnma", "property": "vacancy", "of": {"defect": "Sn vacancy", "charge": 0}, "method": {"name": "r²SCAN supercell, relaxed in a fixed cell", "program": "dft", "known_error": "In 25 pure metals the vacancy's energy was 0.3 eV from the measured one on average and up to 1.1 eV off, and five vacancies other than O's in compounds with a gap were 0.2 to 1.1 eV too low; no alloy or metallic compound was checked, and of magnetic compounds only two oxides, whose O vacancies were 0.3 and 0.9 eV too high."}, "notes": ["It is in a supercell of 80 atoms that repeats every 11.0 Å.", "In the compound the chemical potential of Sn is at most its element's, and wherever it is lower, the vacancy costs less by as much.", "Only the neutral defect was calculated, though in a crystal with a gap a charged one may cost less.", "The values leave out spin–orbit coupling.", "The remaining notes are on the crystal's structure and ground state.", "The gap in r²SCAN is typically 20 to 30% too narrow, by our tests."], "caution": "Some of these results are doubtful; see the notes after them.", "values": {"formation_energy_with_its_atom_put_in_its_element_eV": 10.66, "element_as": "grey Sn (space group Fd-3m)", "change_of_net_moment_muB": 0.0}, "structure": {"cell": {"a": 5.684, "b": 7.894, "c": 5.513}, "sites": [["Ca", "4c", 0.0533, 0.25, 0.4859], ["Sn", "4a", 0, 0, 0], ["O", "4c", 0.4614, 0.25, 0.6036], ["O", "8d", 0.2013, 0.5543, 0.6979]], "relaxed_in": "r²SCAN", "starting_structure": "a measured one from the Crystallography Open Database"}, "ground_state": {"method": "r²SCAN", "program": "dft", "energy_above_hull_meV_per_atom": 0, "magnetic_order": "none"}, "notes_on_the_results": {"notes": ["With no atom moved, it would take 14.62 eV in a run without spin, and perhaps far less with spin.", "Relaxing moves the nearest atoms: 6 O by between 0.74 Å inwards and 0.21 Å outwards. That counts only the distance from the site, and the whole move is up to 1.73 Å. The distances that shorten by 0.4 Å or more, to under 3.6 Å, are 1 Ca–O from 2.80 to 2.35 Å, 2 O–O from 2.96 to 1.45 Å, 1 Ca–O from 3.29 to 2.67 Å, 1 Ca–O from 4.44 to 2.91 Å, 1 Ca–O from 4.62 to 3.37 Å, 1 Ca–O from 4.90 to 3.43 Å and 5 more, which may include new bonds.", "The crystal's gap in r²SCAN is 3.25 eV, and the vacancy leaves 6.0 electrons in it, about 0.6 eV above the valence band. Further filled levels lie up to about 0.3 eV above the valence band.", "A learned potential (PET-OMat) gave DFT its first guess. It also pushed the atoms around this vacancy to look for other minima, and the lowest that it reached in that way led DFT to the form that counts. Such a search can miss a still lower one. Six further starting structures for DFT had a new bond or two between the vacancy's anions. Those gave no clearly lower form. Also relaxed: the same site from a starting structure with bonded anions, 0.23 eV higher (its largest move is O's 1.75 Å, its shortest new contact is O–O at 1.43 Å and its highest filled level lies about 0.6 eV above the valence band); the same site from a starting structure with bonded anions, 0.27 eV higher (its largest move is O's 1.75 Å, its shortest new contact is O–O at 1.46 Å and its highest filled level lies about 0.8 eV above the valence band); the same site from a starting structure with bonded anions, 0.43 eV higher (its largest move is O's 1.80 Å, its shortest new contact is O–O at 1.45 Å and its highest filled level lies about 0.7 eV above the valence band); the same site from a starting structure with bonded anions, 1.29 eV higher; the same site from the undistorted crystal, 1.32 eV higher; the same site from a starting structure with bonded anions, 1.39 eV higher."]}, "run_times": {"this_property": ["The learned potential PET-OMat, relaxations of a supercell with a vacancy (79 atoms, 1 defect position): 69 s on 16 vCPUs (AMD EPYC).", "r²SCAN relaxation in a fixed cell, 10 runs (8 k-points): from 32 s (79 atoms, 6 steps) to 2.1 min (79 atoms, spin-polarised, 14 steps) on 16 vCPUs (AMD EPYC), summing to 12 min.", "r²SCAN single point, 19 runs (79 atoms): from 20 s (8 k-points) to 61 s (8 k-points, spin-polarised) on 16 vCPUs (AMD EPYC), summing to 13 min.", "r²SCAN single point, 2 runs (20 atoms): 11 s (32 k-points) and 16 s (64 k-points) on 4 vCPUs (AMD EPYC).", "Together these used 7.0 vCPU-hours.", "Its runs, timed or not, include those on the perfect crystal, but not any shared ones behind its element's energy."]}}